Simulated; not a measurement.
{"formula": "Li4WO5", "space_group": "P-1", "property": "point defect", "of": {"defect": "Ta on W's site"}, "method": {"name": "r²SCAN supercell at one k-point, searched from several starting structures in PBEsol, relaxed in VASP, given its energies by single points in our DFT code, corrected for its size, and set against HSE06's band edges", "program": "VASP 6.6.1 for the supercells' structures, with our DFT code for their energies, our DFT code for the band edges and the permittivity, and pydefect 0.10.1 for the correction", "known_error": "Twenty-four acceptors' levels were 0.26 eV from measured ones on average, and mostly too deep, and localised holes were up to 0.8 eV too deep; formation energies were 0.5 eV off for Schottky and Frenkel pairs, nearly all in halides, and a like calculation of neutral oxygen vacancies was 0.8 eV off. All those tests but the oxygen vacancies' had VASP's energies for the supercells, and not our DFT code's. The cells weren't relaxed again in our DFT code, which would usually change the energies only slightly. A capture's relaxation and emission peak are more sensitive to that."}, "notes": ["Charges from +3 to −1 were calculated, in a supercell of 100 atoms whose images lie 10.1 Å apart. There, at one mean-value k-point, away from Γ, VASP relaxed 16 defect structures with PBEsol, and then, with r²SCAN, the best at each charge that the defect held. A relaxation stops, often at its first step in the second functional, once it is predicted to gain under 4 meV more in the first or 8 meV in the second, and that gain is counted. One that runs out of steps may have up to 50 meV left. The size correction (after Kumagai and Oba) uses a static permittivity of 15 to 23 by axis.", "Where Ta has a partly filled d or f shell, its levels are less sure, since r²SCAN misplaces such a shell.", "Its structure at a charge of +1 isn't described here, and may differ by bonds that are broken or made. Only the nearest neighbours are listed, so longer bonds may be left out. In such a compound of W, HSE06's gap may be too wide as well as too narrow, and the levels' depths err with it. The edges' error also passes into the formation energies of charged states, and of those with a shallow or localised carrier.", "Spin–orbit coupling is left out, though it is strong in the 5d shell of Ta, so any level or spin that involves that shell is less sure.", "The remaining notes are on the crystal's structure and ground state.", "In a wide-gap oxide of Ti, V, Nb, Ta, Mo or W, the gap in r²SCAN is typically 0 to 15% below the measured edge of absorption, by our tests."], "caution": "Some of these results are doubtful; see the notes after them.", "structure": {"cell": {"a": 5.059, "b": 5.094, "c": 7.703, "alpha": 108.5, "beta": 101.8, "gamma": 101.29}, "sites": [["Li", "1a", 0, 0, 0], ["Li", "1f", 0.5, 0, 0.5], ["Li", "2i", 0.0703, 0.1929, 0.6977], ["Li", "2i", 0.1945, 0.3846, 0.3893], ["Li", "2i", 0.2788, 0.5965, 0.0982], ["W", "2i", 0.3917, 0.7795, 0.7821], ["O", "2i", 0.0737, 0.6094, 0.8451], ["O", "2i", 0.1663, 0.8118, 0.5722], ["O", "2i", 0.2779, 0.0107, 0.249], ["O", "2i", 0.3684, 0.1752, 0.9583], ["O", "2i", 0.4494, 0.4313, 0.664]], "relaxed_in": "r²SCAN", "starting_structure": "a calculated one from the Open Quantum Materials Database"}, "values": {"host_band_gap_eV": 5.06, "stable_charges": null, "transition_levels": [{"charges": "+2/+1", "above_valence_band_eV": null, "below_conduction_band_eV": null}, {"charges": "+1/0", "above_valence_band_eV": null, "below_conduction_band_eV": null}, {"charges": "0/-1", "above_valence_band_eV": 1.5, "below_conduction_band_eV": 3.56, "kind": "hole localised at the defect"}], "formation_energy_with_fermi_level_at_valence_band_top_eV": {"+2": null, "+1": null, "0": 1.21, "-1": 2.71}, "formation_energy_with_fermi_level_in_mid_gap_eV": 0.18, "growth_for_these_energies": {"favours_the_defect": "most", "chemical_potentials_from_elements_at_0_K_eV": {"Ta": -10.05, "W": -8.59}, "in_equilibrium_with": ["O₂ gas at 1000 K and 1 bar", "solid Li₈Ta₂O₉ (structure by analogy)"]}, "unpaired_electrons": {"+2": null, "+1": 0, "0": 1, "-1": 0}, "capture_of_a_carrier": {"charge_before": 0, "captures": "electron", "zero_phonon_line_eV": 3.56, "relaxation_energy_eV": 1.45, "mean_phonon_energy_meV": 60, "huang_rhys_factor": 24.4, "classical_barrier_to_nonradiative_capture_eV": 0.77, "emission_peak_if_radiative_eV": 2.11, "emission_width_at_300_K_eV": 0.77}}, "ground_state": {"method": "r²SCAN", "program": "our DFT code", "energy_above_hull_meV_per_atom": 0, "magnetic_order": "none"}, "notes_on_the_results": {"notes": ["Aligned by the mean electrostatic potential, HSE06's valence-band top lies 0.77 eV below r²SCAN's, and its conduction-band bottom 0.41 eV above r²SCAN's, whose gap is 3.87 eV with the supercell's settings. These values leave out spin–orbit coupling, which narrows the ground state's gap by 0.07 eV. Unless it is said below, a deep level stays put while those edges move, so its depth changes by that edge's shift.", "The formation energies and levels are from single points in our DFT code with r²SCAN, at the same k-point, on the structures that VASP relaxed: the perfect cell's and the defect's at charges of +2, +1, 0 and −1, and also as the trapped hole distorts it. The elements' energies are our DFT code's too, as the chemical potentials are. The structures, the spins, the orbitals that decide which states count and the relaxation that follows a capture are VASP's. So are r²SCAN's own gap and band edges above, and the energy by which the perfect crystal traps a carrier, which therefore compares only roughly with the energies here.", "At the level (0/−1) the hole is localised on a single O (one with 5 Li and 1 Ta neighbours). Its energy is taken from the orbital that it empties, in the distorted cell with that orbital filled, since r²SCAN would spread it out, and moves with the valence-band top from r²SCAN to HSE06.", "At a charge of −1, it has 6 O at 1.90 to 2.14 Å, where W had 6 O at 1.83 to 2.08 Å. At a charge of +2, with one unpaired electron and 67% of the atoms' spin on two O, it has 6 O at 1.87 to 2.17 Å, where W had 6 O at 1.83 to 2.08 Å, and lies 0.5 Å off the site, and one O atom has moved 0.9 Å off its site, and two O have formed a bond of 1.39 Å. At a charge of 0 the defect has the localised hole. 69% of its orbital is on one O, with 18% on another O nearby. The first O's bond to Ta, of 1.97 Å, lengthens by 0.15 Å, and its 5 bonds to Li, of 1.98 to 2.07 Å, lengthen by between 0.03 and 0.26 Å.", "At a charge of 0 the defect can capture an electron from the conduction-band bottom, which frees 3.56 eV. The atoms then move, by 2.9 amu^½ Å in mass-weighted distance, and give 1.45 eV to phonons, so the emission peaks at 2.11 eV. Of that relaxation, 0.44 eV is the correction for the cell's size, mostly for the ions' polarisation beyond it. The motion and its forces are only those within the cell. By the forces that set off that motion, the phonons' mean energy is 60 meV, and so the Huang–Rhys factor is 24. That makes the band 0.69 eV wide at half its height in the cold, and 0.77 eV at 300 K. The two states' parabolas cross 0.77 eV up, which is the classical barrier to capture without light. Any error in HSE06's gap passes into these energies. Stiff modes rule the phonons' mean energy, so the Huang–Rhys factor is a lower bound. This isn't the light of a transition within Ta's own d or f shells, which wasn't calculated. The electron is taken from its band's edge, though by this method it first traps itself in this crystal, by 0.86 eV, which would lower the zero-phonon line by as much. In our tests in GaN, this method's emission peaks were 0.15 to 0.9 eV too low.", "The closed shell at a charge of +1 came out unstable beside a stable open one, from whose structure it wasn't started. So a lower form or spin of it may have been missed, and its energy and levels aren't settled. By this method a hole also traps itself in the perfect crystal, by 0.96 eV, so no more than the rest of its depth binds it to the defect.", "These numbers aren't settled, and are only for information. With the Fermi level at the valence-band top, the formation energy came out at 1.28 eV at a charge of +1.", "O₂ is taken as no richer than at 1000 K and 1 bar, and all else is at 0 K. With the Fermi level less than 2.35 eV below the conduction-band bottom its energy is below zero, so it would form until it had pushed the Fermi level back.", "With two or more holes, this defect may have a lower structure than the search found, since two O atoms can then bond, and not every pair was tried. So the values that this is likeliest to change aren't given, and the others are for the structures that were found.", "The remaining notes are on the crystal's structure and ground state.", "Learned potentials relaxed some other structures of this formula and put them higher, and DFT didn't calculate them, so one may still be lower."]}, "run_times": {"this_property": ["Our DFT code, r²SCAN single point (20 atoms, 72 k-points): 14 s on 4 vCPUs (AMD EPYC).", "Our DFT code, HSE06 single point with band energies (20 atoms, 40 k-points, bands at 7 k-points): 95 s on 16 vCPUs (AMD EPYC).", "Our DFT code, r²SCAN single point with band energies (20 atoms, 120 k-points, bands at 4 k-points): 5 s on 16 vCPUs (AMD EPYC).", "Our DFT code, r²SCAN DFPT Γ-point phonons, permittivity and Born charges with their ground state (20 atoms, 72 k-points, further k-points of its own for the field's response): 46 s on 16 vCPUs (AMD EPYC).", "pydefect, finite-size charge corrections, 26 runs: 2 to 4 s each on 4 vCPUs (AMD EPYC), summing to 60 s.", "Our DFT code, r²SCAN single point, 6 runs (100 atoms, 1 k-point): from 16 s to 66 s (charged cell) on 4 vCPUs (Intel Xeon), summing to 3.6 min.", "Our DFT code, r²SCAN single point with band energies (20 atoms, 120 k-points, bands at 15 k-points): 43 s on 4 vCPUs (Intel Xeon).", "Its runs, timed or not, include those on the perfect crystal, and any on an element, but not those behind its hull of competing phases."]}}